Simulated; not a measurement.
{"formula": "Rb2Cu2PdBr6", "space_group": "C2/m", "property": "spin–orbit splittings at the band edges", "method": {"name": "r²SCAN with spin–orbit coupling", "program": "dft", "known_error": "In our tests on 11 semiconductors with no atom heavier than tellurium, r²SCAN's split-off energies were typically 5% under the measured ones (in Carrier and Wei, arXiv:cond-mat/0403409), while its gaps are usually too narrow, and its spin splittings have had only one test against measurement (Sakano et al., arXiv:1205.3005)."}, "notes": ["The bands, and so the gap, were made self-consistent with spin–orbit coupling, with no atom moved.", "The crystal has an inversion, which with time reversal keeps every level twofold, so no band's spins are split.", "Coordinates of k are in the reciprocal axes of the conventional cell.", "The remaining notes are on the crystal's structure and ground state.", "r²SCAN binds monovalent Cu in halides too weakly against divalent Cu and the metal, by 0.3 to 0.5 eV for each Cu atom in our tests against measurement. So it makes the real CuCl, CuBr and CuI unstable, and halides with less Cu too stable.", "r²SCAN+rVV10 puts Cu's and Ag's filled d levels too high, so such a compound's gap is typically 1 to 2 eV too narrow, and can close."], "structure": {"cell": {"a": 14.346, "b": 7.2, "c": 6.079, "beta": 97.58}, "sites": [["Rb", "4i", 0.1993, 0, 0.7225], ["Cu", "4i", 0.4776, 0, 0.2737], ["Pd", "2a", 0, 0, 0], ["Br", "4i", 0.3144, 0, 0.2509], ["Br", "8j", 0.0758, 0.2375, 0.254]], "relaxed_in": "r²SCAN+rVV10", "starting_structure": "a calculated one from the Alexandria database"}, "values": {"r²SCAN_gap_without_the_coupling_eV": 0.66, "r²SCAN_gap_with_the_coupling_eV": 0.66, "valence_top_at": "zone-boundary point k = (0, 0, 0.5)", "conduction_bottom_at": "near k = (0, 0.48, 0.49)", "valence_spin_splitting_meV": 0, "valence_spin_splitting_coefficient_α_eV_Å": 0, "conduction_spin_splitting_meV": 0, "conduction_spin_splitting_coefficient_α_eV_Å": 0}, "ground_state": {"method": "r²SCAN+rVV10", "program": "dft", "energy_above_hull_meV_per_atom": 16, "magnetic_order": "none"}, "notes_on_the_results": {"notes": ["Without the coupling, neither edge is a threefold level that lies clear of the other bands, so no split-off energy is given."]}, "run_times": {"this_property": ["r²SCAN single point, 2 runs (11 atoms): 12 s (32 k-points) and 34 s (147 k-points) on 4 vCPUs (Intel Xeon).", "r²SCAN single point with band energies (11 atoms, 80 k-points, bands at 116 k-points): 15 s on 16 vCPUs (Intel Xeon).", "r²SCAN single point with band energies (11 atoms, 80 k-points, bands at 21 k-points): 21 s on 4 vCPUs (Intel Xeon).", "r²SCAN+SOC single point with band energies (11 atoms, 48 k-points, with a search for the band edges over many further k-points): 37 s on 16 vCPUs (Intel Xeon).", "Together these used 18 vCPU-minutes."]}}